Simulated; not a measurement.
{"formula": "CaMgIr4", "space_group": "F-43m", "property": "plasma frequency and Fermi velocity", "method": {"name": "r²SCAN", "program": "The DFT code and BoltzTraP2 26.3.1", "known_error": "In our tests on 28 metals, its plasma frequencies missed the measured ones by 13% in the median and were mostly too high, most of all in the magnets Fe and FeSn, at 1.7 and 2.6 times the measured."}, "notes": ["BoltzTraP2 interpolated the bands from 172 irreducible k-points. The sums over the Fermi surface are at 300 K, without spin–orbit coupling. The plasma frequency is Drude's, unscreened. All electrons are taken to have one mean free path λ, which isn't calculated. Correlations that make electrons heavier are left out.", "These are the figures of the magnetic order that is given, and can change much with that order."], "caution": "The crystal's structure or ground state is in some doubt; see the notes after the results.", "structure": {"cell": {"a": 7.427}, "sites": [["Ca", "4a", 0, 0, 0], ["Mg", "4c", 0.25, 0.25, 0.25], ["Ir", "16e", 0.6248, 0.6248, 0.6248]], "relaxed_in": "r²SCAN", "starting_structure": "a calculated one from the Alexandria database"}, "values": {"plasma_frequency_eV": 3.98, "rms_fermi_velocity_1e5_m_per_s": 4.46, "resistivity_times_mean_free_path_1e-16_ohm_m2": 15.4, "spin_polarisation_of_current_percent": 35}, "ground_state": {"method": "r²SCAN", "program": "dft", "energy_above_hull_meV_per_atom": 71, "magnetic_order": "ferromagnetic"}, "notes_on_the_results": {"notes": ["The mean plasma frequency is 3.26 eV for the majority spin and 2.28 eV for the minority spin, which add in squares. In these sums the two spins have 0.26 and 0.26 states per eV and atom, with root-mean-square velocities of 5.21 and 3.58 × 10⁵ m/s. With one relaxation time, the current's spin polarisation is 35%, in favour of the majority spin.", "The remaining notes are on the crystal's structure and ground state.", "DFT often gives a metal weak moments that the real one lacks, so this one's may not be real.", "Spin–orbit coupling takes the ground state's density of states at the Fermi level from 0.55 to 0.88 per eV per atom. So large a change may come from a sharp peak, and is then unreliable.", "Spin–orbit coupling takes the ground state's largest spin moment from 0.23 to 0.13 μB."]}, "run_times": {"this_property": ["r²SCAN single point with band energies, 2 runs (6 atoms, 1,024 k-points, spin-polarised): 18 s (bands at 35 k-points) and 32 s (bands at 73 k-points) on 4 vCPUs (AMD EPYC).", "r²SCAN single point with band energies, 3 runs (6 atoms, 1,024 k-points, spin-polarised): from 14 s (bands at 172 k-points) to 27 s (bands at 320 k-points) on 16 vCPUs (AMD EPYC), summing to 61 s.", "BoltzTraP2, band interpolation and Boltzmann transport, 3 runs (6 atoms, 18 bands): from 11 s (35 irreducible k-points) to 13 s (172 irreducible k-points) on 4 vCPUs (AMD EPYC), summing to 35 s.", "Together these used 22 vCPU-minutes."]}}